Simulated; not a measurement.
{"formula": "La3CoO6", "space_group": "Cmc2_1", "property": "phonon spectrum", "method": {"name": "harmonic phonons by finite displacements in r²SCAN+U", "program": "The DFT code for the forces and phonopy 4.13 for the interpolation, with our own scripts for the force constants and sums", "known_error": "In our tests of r²SCAN on magnetic insulators, mostly with a U, the highest optical frequency at Γ, without any longitudinal shift, was typically 1% from the measured one and at worst 35% (17 crystals), and the entropy, which lacks the spins' part, up to 22% too low (4)."}, "notes": ["The force constants are from frozen waves at 6 distinct wavevectors, on a superlattice that is at least 11 Å across.", "The LO–TO splitting is from Born charges and ε∞ found by perturbation theory with PBEsol+U, on the crystal as relaxed in PBEsol+U, with a U of 3.32 eV on Co, so the longitudinal modes and the highest frequency are less sure than the rest.", "The optical frequencies at Γ are without the shift of the longitudinal modes.", "The sums over the modes are given whether or not the crystal survives to each temperature, and leave out anharmonicity, thermal expansion and the spins' part.", "An instability between the calculated wavevectors could be missed, as could a weak one to a uniform strain.", "The Debye temperature is that of a Debye spectrum with the same mean frequency, and can lie far from the usual one, which rests on the sound waves.", "The dispersion's lines are in the reciprocal axes of the conventional cell, and run from Γ up to the wave that doubles the primitive cell. A point with * is interpolated, which is least sure for the lowest branches, and can make a real mode imaginary. At ζ = 0 the longitudinal modes have their shift for that direction.", "Wavevectors q are in the reciprocal axes of the conventional cell. After ≡ comes the shortest equivalent one.", "The remaining notes are on the crystal's structure and ground state.", "In our tests on oxides, the gap in r²SCAN with a U missed measured ones by 0.5 eV on average, and was about as often too wide as too narrow.", "r²SCAN+U can choose the wrong magnetic order, or give one to a crystal that really has none."], "structure": {"cell": {"a": 9.418, "b": 11.808, "c": 5.691}, "sites": [["La", "4a", 0, 0.1055, 0], ["La", "8b", 0.1972, 0.3898, 0.0411], ["Co", "4a", 0, 0.3144, 0.5754], ["O", "4a", 0, 0.2847, 0.2601], ["O", "4a", 0, 0.4524, 0.7223], ["O", "8b", 0.1514, 0.2403, 0.7472], ["O", "8b", 0.1593, 0.012, 0.2746]], "relaxed_in": "r²SCAN+U (U = 2.3 eV on Co)", "starting_structure": "a calculated one from the Open Quantum Materials Database"}, "values": {"has_imaginary_modes": false, "highest_frequency_cm-1": 643, "optical_frequencies_at_gamma_cm-1": [71, 91, 100, 107, 109, 110, 118, 120, 126, 130, 134, 149, 150, 152, 157, 167, 169, 179, 194, 207, 211, 213, 222, 223, 231, 259, 259, 263, 268, 274, 274, 279, 283, 289, 289, 290, 297, 323, 332, 338, 349, 350, 356, 374, 437, 462, 466, 484, 489, 491, 503, 519, 531, 575, 593, 614, 628], "highest_longitudinal_frequency_at_gamma_cm-1": 643, "frequencies_at_zone_boundary_cm-1": {"q = (1, 0, 0) ≡ (0, 1, 0)": [40, 61, 61, 79, 92, 94, 96, 106, 109, 109, 113, 122, 146, 149, 151, 152, 165, 166, 167, 177, 183, 192, 194, 196, 201, 208, 217, 235, 257, 259, 264, 264, 273, 281, 293, 294, 294, 302, 303, 316, 321, 322, 336, 350, 360, 388, 409, 422, 447, 463, 487, 496, 521, 524, 527, 574, 586, 590, 618, 630], "q = (1/2, 1/2, 0)": [53, 58, 60, 68, 78, 98, 100, 116, 117, 120, 121, 124, 130, 133, 142, 151, 156, 158, 172, 174, 183, 202, 204, 205, 213, 220, 224, 243, 250, 259, 265, 271, 272, 278, 279, 282, 290, 295, 303, 312, 332, 334, 341, 355, 358, 368, 422, 422, 455, 463, 490, 495, 513, 520, 530, 565, 584, 595, 616, 630], "q = (0, 0, 1/2)": [61, 61, 72, 72, 80, 80, 100, 100, 113, 113, 116, 116, 139, 139, 149, 149, 163, 163, 180, 180, 185, 185, 202, 202, 213, 213, 232, 232, 240, 240, 252, 252, 282, 282, 300, 300, 304, 304, 332, 332, 350, 350, 360, 360, 363, 363, 434, 434, 457, 457, 471, 471, 502, 502, 507, 507, 614, 614, 637, 637], "q = (1, 0, 1/2)": [65, 65, 79, 79, 95, 95, 108, 108, 109, 109, 127, 127, 148, 148, 150, 150, 159, 159, 171, 171, 187, 187, 196, 196, 207, 207, 226, 226, 241, 241, 279, 279, 280, 280, 294, 294, 310, 310, 330, 330, 341, 341, 364, 364, 365, 365, 423, 423, 439, 439, 471, 471, 510, 510, 527, 527, 606, 606, 631, 631], "q = (1/2, 1/2, 1/2)": [67, 67, 79, 79, 92, 92, 102, 102, 115, 115, 120, 120, 135, 135, 154, 154, 163, 163, 174, 174, 185, 185, 200, 200, 216, 216, 229, 229, 241, 241, 266, 266, 287, 287, 295, 295, 305, 305, 323, 323, 341, 341, 357, 357, 373, 373, 429, 429, 449, 449, 472, 472, 494, 494, 530, 530, 608, 608, 632, 632]}, "dispersion_cm-1": {"(ζ, 0, 0)": {"ζ = 0": [0, 0, 0, 71, 92, 100, 107, 109, 110, 118, 120, 126, 130, 134, 150, 151, 157, 167, 169, 172, 179, 194, 207, 211, 216, 222, 223, 231, 259, 259, 265, 268, 274, 279, 282, 289, 289, 289, 297, 323, 329, 332, 349, 350, 356, 374, 409, 440, 462, 466, 484, 489, 491, 519, 531, 569, 575, 593, 614, 628], "ζ = 1/2*": [38, 43, 78, 82, 84, 89, 90, 107, 117, 120, 120, 123, 134, 139, 148, 151, 160, 161, 165, 173, 181, 196, 203, 208, 214, 219, 227, 243, 246, 258, 266, 271, 276, 279, 281, 290, 294, 294, 294, 324, 327, 331, 340, 341, 357, 391, 410, 427, 449, 468, 488, 496, 508, 514, 535, 573, 584, 588, 615, 629], "ζ = 1": [40, 61, 61, 79, 92, 94, 96, 106, 109, 109, 113, 122, 146, 149, 151, 152, 165, 166, 167, 177, 183, 192, 194, 196, 201, 208, 217, 235, 257, 259, 264, 264, 273, 281, 293, 294, 294, 302, 303, 316, 321, 322, 336, 350, 360, 388, 409, 422, 447, 463, 487, 496, 521, 524, 527, 574, 586, 590, 618, 630]}, "(0, ζ, 0)": {"ζ = 0": [0, 0, 0, 71, 91, 103, 107, 109, 110, 118, 120, 126, 130, 134, 149, 151, 156, 157, 169, 179, 182, 194, 207, 211, 213, 222, 223, 231, 259, 261, 263, 274, 274, 276, 279, 283, 289, 290, 297, 323, 332, 338, 349, 350, 356, 358, 410, 437, 462, 484, 485, 491, 500, 503, 531, 569, 575, 603, 614, 630], "ζ = 1/2*": [33, 36, 61, 73, 86, 100, 101, 106, 109, 115, 116, 126, 127, 142, 144, 151, 163, 165, 172, 174, 184, 198, 198, 206, 210, 213, 221, 232, 258, 259, 267, 269, 272, 276, 282, 285, 292, 297, 305, 312, 328, 332, 341, 351, 359, 376, 415, 422, 461, 461, 487, 493, 513, 521, 530, 564, 584, 598, 617, 630], "ζ = 1": [40, 61, 61, 79, 92, 94, 96, 106, 109, 109, 113, 122, 146, 149, 151, 152, 165, 166, 167, 177, 183, 192, 194, 196, 201, 208, 217, 235, 257, 259, 264, 264, 273, 281, 293, 294, 294, 302, 303, 316, 321, 322, 336, 350, 360, 388, 409, 422, 447, 463, 487, 496, 521, 524, 527, 574, 586, 590, 618, 630]}, "(0, 0, ζ)": {"ζ = 0": [0, 0, 0, 71, 91, 100, 107, 109, 110, 118, 120, 126, 130, 134, 149, 150, 157, 163, 167, 172, 179, 194, 207, 213, 220, 222, 224, 231, 259, 261, 263, 268, 274, 274, 283, 283, 289, 290, 297, 321, 323, 338, 339, 350, 356, 374, 437, 439, 462, 466, 489, 490, 503, 504, 519, 531, 593, 612, 628, 643], "ζ = 1/4*": [35, 38, 71, 83, 86, 96, 96, 103, 106, 113, 117, 122, 123, 138, 141, 153, 159, 161, 171, 182, 196, 196, 204, 204, 208, 214, 226, 234, 250, 253, 255, 260, 279, 283, 289, 295, 297, 301, 311, 326, 331, 346, 350, 356, 356, 367, 432, 444, 454, 464, 481, 483, 501, 502, 510, 522, 607, 612, 629, 642], "ζ = 1/2": [61, 61, 72, 72, 80, 80, 100, 100, 113, 113, 116, 116, 139, 139, 149, 149, 163, 163, 180, 180, 185, 185, 202, 202, 213, 213, 232, 232, 240, 240, 252, 252, 282, 282, 300, 300, 304, 304, 332, 332, 350, 350, 360, 360, 363, 363, 434, 434, 457, 457, 471, 471, 502, 502, 507, 507, 614, 614, 637, 637]}}, "density_of_states": {"bin_width_cm-1": 40, "percent_of_modes": [0, 6, 11, 10, 10, 9, 7, 10, 9, 3, 3, 5, 5, 3, 1, 6, 0]}, "mean_frequency_cm-1": 280, "mean_frequency_by_element_cm-1": {"La": 137, "Co": 250, "O": 356}, "debye_temperature_of_the_mean_frequency_K": 537, "widest_gap_cm-1": 17, "branch_groups": [{"branches": 46, "range_cm-1": [0, 392], "kinetic_energy_percent": {"O": 51, "La": 39, "Co": 11}}, {"branches": 14, "range_cm-1": [409, 643], "kinetic_energy_percent": {"O": 90}}], "zero_point_energy_meV_per_atom": 52.1, "vibrational_free_energy_meV_per_atom": {"50 K": 52, "100 K": 50, "200 K": 37, "298 K": 17, "600 K": -86, "1000 K": -280}, "vibrational_entropy_J_per_K_mol_atoms": {"50 K": 1.9, "100 K": 6.7, "200 K": 16.5, "298 K": 24.2, "600 K": 40.0, "1000 K": 52.4}, "isochoric_heat_capacity_J_per_K_mol_atoms": {"50 K": 4.1, "100 K": 10.3, "200 K": 17.7, "298 K": 20.9, "600 K": 23.8, "1000 K": 24.5}, "isochoric_specific_heat_at_298_K_J_per_g_K": 0.366, "mean_on_site_force_constant_N_per_m": {"La": 194, "Co": 299, "O": 138}, "rms_displacement_along_one_axis_at_298_K_Å": {"La": 0.075, "Co": 0.077, "O": 0.092}, "rms_displacement_along_one_axis_at_0_K_Å": {"La": 0.033, "Co": 0.04, "O": 0.06}, "rms_displacement_by_axis_at_298_K_Å": {"La": {"a": 0.075, "b": 0.077, "c": 0.072}, "Co": {"a": 0.085, "b": 0.079, "c": 0.066}, "O": {"a": 0.098, "b": 0.091, "c": 0.087}}}, "ground_state": {"method": "r²SCAN+U", "program": "dft", "energy_above_hull_meV_per_atom": 9, "magnetic_order": "ferromagnetic"}, "notes_on_the_results": {"notes": ["The zone's boundary is listed only where a wave doubles the cell. The softest mode there has 80% of its kinetic energy on La and 12% on O.", "The forces are those of its calculated ferromagnetic order at 0 K."]}, "run_times": {"this_property": ["r²SCAN+U single point, 146 runs (spin-polarised): from 30 s (20 atoms, 96 k-points) to 2.7 min (40 atoms, 48 k-points) on 16 vCPUs (AMD EPYC), summing to 4.1 h.", "PBEsol+U single point, 5 runs (20 atoms, spin-polarised): from 14 s (16 k-points, light settings) to 65 s (120 k-points) on 4 vCPUs (AMD EPYC), summing to 2.3 min.", "PBEsol+U search for the lowest filling of the orbitals, 2 runs (20 atoms, 8 k-points, spin-polarised, light settings): 13 to 50 s each on 4 vCPUs (AMD EPYC).", "PBEsol+U relaxation (20 atoms, 32 k-points, spin-polarised, 7 steps): 25 s on 16 vCPUs (AMD EPYC).", "PBEsol+U single point with band energies, 2 runs (20 atoms, 120 k-points, spin-polarised): 26 s (bands at 13 k-points) and 37 s (bands at 57 k-points) on 16 vCPUs (AMD EPYC).", "PBEsol+U DFPT permittivity and Born charges with their ground state (20 atoms, 90 k-points, spin-polarised): 10 min on 16 vCPUs (AMD EPYC).", "phonopy, phonon spectrum and thermal properties from given force constants (20 atoms): 7 s on 4 vCPUs (Intel Xeon).", "phonopy, phonon density of states from given force constants (20 atoms): 2 s on 4 vCPUs (Intel Xeon).", "phonopy, phonon dispersion from given force constants (20 atoms): 1 s on 4 vCPUs (Intel Xeon).", "Together these used 69 vCPU-hours."]}}